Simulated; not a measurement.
{"material": "amorphous P₀.₉Hf₀.₁O₂.₄₅ on Ge", "family": "amorphous insulators on silicon, germanium and other cubic channels", "design": {"channel": "Ge", "host": "P", "guest": "Hf", "share": 0.1, "nitrogen": 0}, "what": "one cell of amorphous P₀.₉Hf₀.₁O₂.₄₅", "formula": "Hf3O76P28", "method": "Quenched from the melt with the learned potential PET-MAD, which also gave the vibrations, and relaxed with its cell in r²SCAN (our DFT code). The gap with vibrations is from one snapshot, so its difference from the gap at rest is noisy. A gap is at Γ. It passes over one filled level for every 20 anions, and up to as many empty ones that are spread over fewer than ten atoms. The optical permittivity is from r²SCAN in VASP.", "check_against_measurements": {"summary": "This method failed its check, against internal photoemission from one group on 12 channels and photoemission from seven groups on silicon. Between channels, a change in the insulator's conduction edge over the channel's valence edge was 0.68 eV off (root mean square), where 0.5 was allowed and predicting no change gives 0.70. A change of insulator was 0.69 eV off for electrons, against 0.64, and 0.87 for holes, against 0.92. Without silica, both were about twice as far off as predicting no change. Against internal photoemission, the conduction edges of insulators other than silica lay 0.5 eV too low on silicon, on average, and 0.5 eV too high on germanium. Barriers for holes were 0.7 eV too high on average, and Al₂O₃'s and HfO₂'s on silicon 0.9 to 2.3 eV too high. Nine of the alloy channels weren't compared, SiGe among them. The channel's gap, which the barrier for electrons subtracts, is unchecked, as are the density, the permittivity and the bonds.", "properties": {}}, "caveats": ["By our own rule, a cell is partly crystallised if its cations' strongest Bragg peak is over half a perfect crystal's. Glassy ones have 0.15 to 0.4 of it, and some lie between.", "The hybrid's gaps of these glasses can miss those of real films by about 2 eV either way. Silica's is 9.9 eV against a measured 8.9 (Afanas'ev and Stesmans, 2000)."], "quench_ps": 15.3, "partly_crystallised": false, "density_g_cm3": 2.686, "optical_permittivity_zz": 2.267, "gap_ev": {"r2scan": 5.78, "hse06": 6.937, "dielectric_dependent_pbe0": 9.777, "dielectric_dependent_pbe0_with_vibrations": 9.263}, "cations": {"Hf": {"anions_around": 6.333, "median_bond_angstrom": 2.115}, "P": {"anions_around": 4.0, "median_bond_angstrom": 1.566}}, "largest_force_left_ev_angstrom": 0.049, "structure_from_learned_potential": {"lattice_angstrom": [[11.832, 0.0, 0.0], [0.0, 11.832, 0.0], [0.0, 0.0, 11.832]], "sites_fractional": [["O", 0.9601, 0.5487, 0.3259], ["O", 0.3166, 0.5087, 0.9038], ["O", 0.7898, 0.6508, 0.9508], ["O", 0.1702, 0.0316, 0.8397], ["O", 0.137, 0.2021, 0.4765], ["O", 0.876, 0.5317, 0.5189], ["O", 0.6786, 0.138, 0.7682], ["O", 0.8472, 0.2532, 0.6976], ["P", 0.8708, 0.6333, 0.6078], ["O", 0.6097, 0.375, 0.4382], ["P", 0.501, 0.293, 0.4201], ["O", 0.5035, 0.0259, 0.7922], ["O", 0.6009, 0.8189, 0.961], ["P", 0.801, 0.1924, 0.7927], ["O", 0.2242, 0.8357, 0.7544], ["O", 0.1646, 0.2306, 0.758], ["P", 0.3245, 0.7823, 0.0673], ["O", 0.8758, 0.5686, 0.1328], ["O", 0.004, 0.819, 0.4029], ["O", 0.3385, 0.3938, 0.6963], ["P", 0.1835, 0.1052, 0.7357], ["P", 0.0777, 0.1019, 0.5122], ["P", 0.4097, 0.1922, 0.9743], ["O", 0.9139, 0.3498, 0.4063], ["O", 0.2101, 0.3102, 0.1704], ["O", 0.8192, 0.7502, 0.3241], ["P", 0.9862, 0.5615, 0.1963], ["O", 0.4427, 0.834, 0.7446], ["O", 0.1167, 0.4751, 0.7313], ["O", 0.5109, 0.6806, 0.6215], ["Hf", 0.3399, 0.9558, 0.8281], ["O", 0.3005, 0.0721, 0.6915], ["O", 0.2431, 0.514, 0.1025], ["O", 0.3415, 0.2793, 0.9129], ["O", 0.4467, 0.3172, 0.3098], ["O", 0.0891, 0.0703, 0.6426], ["P", 0.9301, 0.9169, 0.0075], ["O", 0.3403, 0.8489, 0.9596], ["O", 0.9726, 0.0231, 0.0484], ["Hf", 0.5413, 0.3469, 0.1584], ["O", 0.7858, 0.2523, 0.91], ["O", 0.7642, 0.4949, 0.3508], ["O", 0.9943, 0.633, 0.6579], ["P", 0.8719, 0.8087, 0.4178], ["P", 0.4633, 0.8105, 0.6216], ["P", 0.4933, 0.5773, 0.5437], ["Hf", 0.2227, 0.3773, 0.8273], ["O", 0.0577, 0.6705, 0.1968], ["O", 0.6646, 0.4224, 0.8436], ["O", 0.9825, 0.8015, 0.0518], ["P", 0.1652, 0.4007, 0.1016], ["O", 0.6088, 0.5814, 0.4635], ["P", 0.2237, 0.776, 0.6449], ["P", 0.6447, 0.1304, 0.3283], ["O", 0.9153, 0.045, 0.2842], ["O", 0.797, 0.8956, 0.0237], ["O", 0.7803, 0.6214, 0.6882], ["O", 0.3932, 0.5661, 0.4739], ["O", 0.6499, 0.2345, 0.2513], ["O", 0.0024, 0.582, 0.9604], ["O", 0.8963, 0.9322, 0.6668], ["O", 0.7467, 0.8994, 0.817], ["P", 0.1057, 0.5554, 0.6323], ["P", 0.0887, 0.7889, 0.1342], ["O", 0.4463, 0.4637, 0.0702], ["O", 0.6532, 0.029, 0.9487], ["O", 0.6174, 0.0203, 0.2829], ["O", 0.7563, 0.1283, 0.41], ["O", 0.1883, 0.7504, 0.0571], ["O", 0.5204, 0.4758, 0.6255], ["P", 0.8866, 0.4682, 0.4046], ["O", 0.5236, 0.2757, 0.7014], ["O", 0.4413, 0.2257, 0.094], ["O", 0.5792, 0.493, 0.2623], ["O", 0.5544, 0.1739, 0.4291], ["O", 0.8611, 0.7452, 0.5354], ["O", 0.4218, 0.3177, 0.5193], ["O", 0.3334, 0.7886, 0.5743], ["O", 0.379, 0.6599, 0.0382], ["P", 0.8655, 0.0524, 0.3954], ["O", 0.3672, 0.0737, 0.9619], ["O", 0.8274, 0.9308, 0.4464], ["P", 0.8673, 0.9511, 0.7835], ["O", 0.528, 0.8814, 0.5457], ["P", 0.4517, 0.3599, 0.6498], ["O", 0.1079, 0.5176, 0.5156], ["O", 0.1023, 0.8851, 0.2072], ["O", 0.9437, 0.0986, 0.4951], ["O", 0.3601, 0.8216, 0.177], ["O", 0.6713, 0.3587, 0.0513], ["P", 0.6919, 0.8969, 0.9414], ["P", 0.126, 0.8585, 0.4392], ["P", 0.5874, 0.0948, 0.8522], ["P", 0.3499, 0.5336, 0.0238], ["O", 0.8457, 0.4405, 0.9665], ["P", 0.6363, 0.4891, 0.3737], ["O", 0.2029, 0.6477, 0.6614], ["O", 0.5364, 0.1964, 0.9162], ["O", 0.8671, 0.0791, 0.8276], ["O", 0.124, 0.8228, 0.5716], ["O", 0.2183, 0.8069, 0.3795], ["O", 0.1346, 0.3798, 0.9783], ["P", 0.7311, 0.3789, 0.9368], ["O", 0.0547, 0.4563, 0.1644], ["P", 0.8802, 0.5729, 0.9808], ["O", 0.9468, 0.8948, 0.874], ["O", 0.12, 0.9908, 0.4465]]}, "structure_after_r2scan": {"lattice_angstrom": [[11.96, 0.064, 0.075], [0.064, 11.52, 0.778], [0.075, 0.778, 11.806]], "sites_fractional": [["O", 0.9478, 0.4305, 0.3205], ["O", 0.3018, 0.5178, 0.9064], ["O", 0.808, 0.6312, 0.9509], ["O", 0.182, 0.0288, 0.8539], ["O", 0.0819, 0.2866, 0.5182], ["O", 0.912, 0.5842, 0.4386], ["O", 0.701, 0.1259, 0.7689], ["O", 0.8823, 0.2434, 0.7198], ["P", 0.8798, 0.6555, 0.5435], ["O", 0.5945, 0.3858, 0.4234], ["P", 0.487, 0.3038, 0.4151], ["O", 0.5232, 0.0092, 0.7871], ["O", 0.6054, 0.7838, 0.9774], ["P", 0.8198, 0.1736, 0.8081], ["O", 0.2235, 0.8737, 0.728], ["O", 0.1652, 0.2436, 0.7686], ["P", 0.3043, 0.765, 0.0685], ["O", 0.884, 0.5028, 0.1275], ["O", 0.0261, 0.9365, 0.3661], ["O", 0.3409, 0.4095, 0.6878], ["P", 0.1888, 0.1186, 0.7498], ["P", 0.059, 0.1631, 0.5404], ["P", 0.4282, 0.1767, 0.9648], ["O", 0.8381, 0.3734, 0.5057], ["O", 0.2269, 0.2366, 0.1664], ["O", 0.8584, 0.8236, 0.3005], ["P", 0.9884, 0.4722, 0.1963], ["O", 0.4365, 0.8274, 0.719], ["O", 0.1188, 0.4911, 0.7363], ["O", 0.505, 0.713, 0.5582], ["Hf", 0.3512, 0.9507, 0.8169], ["O", 0.3057, 0.0991, 0.6993], ["O", 0.2412, 0.4585, 0.1106], ["O", 0.3599, 0.2758, 0.9048], ["O", 0.4392, 0.3234, 0.2987], ["O", 0.0941, 0.0942, 0.6593], ["P", 0.9228, 0.8721, 0.0587], ["O", 0.3176, 0.8233, 0.9465], ["O", 0.9621, 0.9741, 0.1036], ["Hf", 0.5471, 0.3307, 0.1475], ["O", 0.7895, 0.2253, 0.921], ["O", 0.7564, 0.5089, 0.3377], ["O", 0.9585, 0.6004, 0.6416], ["P", 0.9118, 0.8719, 0.3924], ["P", 0.4329, 0.8254, 0.5911], ["P", 0.4793, 0.6061, 0.4948], ["Hf", 0.2314, 0.3833, 0.8251], ["O", 0.0681, 0.5749, 0.2014], ["O", 0.6862, 0.4094, 0.8238], ["O", 0.9684, 0.7484, 0.1143], ["P", 0.1749, 0.3375, 0.1018], ["O", 0.5874, 0.6029, 0.4062], ["P", 0.201, 0.8087, 0.6318], ["P", 0.6345, 0.1296, 0.3678], ["O", 0.9063, 0.1571, 0.3165], ["O", 0.7901, 0.8549, 0.0571], ["O", 0.7618, 0.657, 0.5705], ["O", 0.3764, 0.5977, 0.434], ["O", 0.6424, 0.2281, 0.267], ["O", 0.0168, 0.557, 0.9622], ["O", 0.9347, 0.9088, 0.7109], ["O", 0.7677, 0.8705, 0.8444], ["P", 0.0932, 0.5796, 0.6339], ["P", 0.084, 0.7144, 0.1771], ["O", 0.4435, 0.4453, 0.0559], ["O", 0.6583, 0.9994, 0.9537], ["O", 0.6234, 0.0106, 0.3457], ["O", 0.7373, 0.1492, 0.4527], ["O", 0.1704, 0.7313, 0.0762], ["O", 0.509, 0.4998, 0.589], ["P", 0.8623, 0.4651, 0.4145], ["O", 0.5266, 0.2899, 0.6826], ["O", 0.4664, 0.2013, 0.0822], ["O", 0.588, 0.4926, 0.2249], ["O", 0.5353, 0.1788, 0.4482], ["O", 0.9372, 0.7772, 0.5006], ["O", 0.4064, 0.3372, 0.5079], ["O", 0.3078, 0.7693, 0.5722], ["O", 0.3562, 0.6353, 0.0652], ["P", 0.8595, 0.1071, 0.4255], ["O", 0.3859, 0.0567, 0.954], ["O", 0.8423, 0.9682, 0.447], ["P", 0.8903, 0.9234, 0.822], ["O", 0.4535, 0.931, 0.5136], ["P", 0.4483, 0.3773, 0.6314], ["O", 0.1332, 0.569, 0.5197], ["O", 0.107, 0.7593, 0.2819], ["O", 0.931, 0.1241, 0.534], ["O", 0.3452, 0.8158, 0.1646], ["O", 0.6784, 0.3464, 0.0406], ["P", 0.6977, 0.8632, 0.9611], ["P", 0.1422, 0.9645, 0.4187], ["P", 0.6017, 0.0764, 0.8479], ["P", 0.3374, 0.514, 0.0282], ["O", 0.8611, 0.4155, 0.9489], ["P", 0.6268, 0.5005, 0.3418], ["O", 0.1304, 0.7016, 0.6773], ["O", 0.5511, 0.1814, 0.8991], ["O", 0.8782, 0.0521, 0.857], ["O", 0.1294, 0.8833, 0.5395], ["O", 0.242, 0.9525, 0.3529], ["O", 0.1464, 0.3411, 0.9774], ["P", 0.7439, 0.3609, 0.9264], ["O", 0.0569, 0.3692, 0.1644], ["P", 0.8955, 0.5433, 0.9783], ["O", 0.9574, 0.8634, 0.928], ["O", 0.1223, 0.0915, 0.4521]]}, "run_times": ["r²SCAN and HSE06 on the channel's crystal in our DFT code (8 atoms): 44 s on 16 vCPUs (Intel Xeon).", "melt, quench and vibrations of the glass with PET-MAD, 6 runs (107 atoms): 2,508 to 2,619 s each on 4 vCPUs (AMD EPYC).", "r²SCAN relaxation of the glass in our DFT code, 6 runs (107 atoms): 429 to 899 s each on 16 vCPUs (AMD EPYC, Intel Xeon).", "levels of the glass in our DFT code, once with HSE06 and twice with dielectric-dependent PBE0, 6 runs (107 atoms): 278 to 500 s each on 16 vCPUs (AMD EPYC, Intel Xeon).", "melt and quench of the insulator on the channel with PET-MAD, 10 runs (242 atoms): 1,237 to 1,481 s each on 16 vCPUs (AMD EPYC).", "r²SCAN relaxation of the stack in our DFT code, 10 runs (242 atoms): 450 to 1,274 s each on 16 vCPUs (AMD EPYC, Intel Xeon)."]}